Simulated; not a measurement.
{"formula": "Na2CdUSe4", "space_group": "P2/m", "property": "electric field gradients and quadrupole couplings", "method": {"name": "r²SCAN+rVV10", "program": "dft", "known_error": "In our tests on 74 crystals, none a known magnet or with a U, 83 quadrupole couplings lay typically 10% from the measured ones, but small ones can be far off, and in four salts with nearly degenerate d orbitals Fe's Mössbauer splittings were mostly 1.6 to 3 times too large."}, "notes": ["The gradients are for atoms at rest. Vzz is the tensor's principal value of largest size. A coupling is the size of eQVzz/h, for the isotope's tabulated quadrupole moment Q (Stone, IAEA, INDC(NDS)-0833, 2021). A site's number counts its element's sites in the structure's order.", "Spin–orbit coupling is left out, which can move the gradients at and beside U. In our tests it moved some heavy elements' by next to nothing, and Bi's in Bi₂Se₃ by over half.", "The gradients are those of the magnetic state, whose order, uneven filling of the orbitals or slight distortion can give a site a gradient or an asymmetry that the structure's symmetry forbids. Where it makes a site's atoms differ, the largest is given. An NQR line leaves out the hyperfine field of that order, which would split it.", "The remaining notes are on the crystal's structure and ground state.", "A partly filled 5f shell has several states in r²SCAN, and a calculation can end in one that is up to 0.1 eV per atom above the lowest, with another gap and another ranking of the magnetic orders.", "The ground state's moments on uranium are the spins alone, without the orbital moments that spin–orbit coupling brings. The real moments on uranium, and their order, may be quite different, or they may vanish.", "r²SCAN puts the filled 5f levels of uranium too high and the empty ones too low, so the real gap may be much wider than r²SCAN's.", "r²SCAN+rVV10 can choose the wrong magnetic order, or give one to a crystal that really has none."], "caution": "The crystal's structure or ground state is in some doubt; see the notes after the results.", "values": {"sites": {"Na1": {"Vzz_1e21_V_per_m2": -0.138, "asymmetry": 0.64, "Vzz_axis": "at 50° to its shortest bond (to Se)", "isotope": "23Na", "quadrupole_coupling_size_MHz": 0.348, "highest_NQR_line_MHz": 0.185}, "Na2": {"Vzz_1e21_V_per_m2": -0.28, "asymmetry": 0.19, "Vzz_axis": "at 20° to its shortest bond (to Se)", "isotope": "23Na", "quadrupole_coupling_size_MHz": 0.715, "highest_NQR_line_MHz": 0.359}, "Cd": {"Vzz_1e21_V_per_m2": 3.27, "asymmetry": 0.43}, "U": {"Vzz_1e21_V_per_m2": null}, "Se1": {"Vzz_1e21_V_per_m2": -7.3, "asymmetry": 0.56}, "Se2": {"Vzz_1e21_V_per_m2": 5.1, "asymmetry": 0.28}}}, "structure": {"cell": {"a": 6.972, "b": 4.145, "c": 7.307, "beta": 109.44}, "sites": [["Na", "1a", 0, 0, 0], ["Na", "1e", 0.5, 0.5, 0], ["Cd", "1f", 0, 0.5, 0.5], ["U", "1g", 0.5, 0, 0.5], ["Se", "2m", 0.2437, 0, 0.7266], ["Se", "2n", 0.2593, 0.5, 0.2611]], "relaxed_in": "r²SCAN+rVV10", "starting_structure": "a calculated one from the Alexandria database"}, "ground_state": {"method": "r²SCAN+rVV10", "program": "dft", "energy_above_hull_meV_per_atom": 30, "magnetic_order": "ferromagnetic", "kind_of_order_is_decided_in_this_method": false}, "notes_on_the_results": {"notes": ["In 10²¹ V/m², Vzz comes out as +12.2 (asymmetry 0.34) at U. That isn't given as a value, since the f shell may be partly filled, and this calculation can't be relied on for which of its orbitals are filled.", "The remaining notes are on the crystal's structure and ground state.", "The magnetic order is undecided, since the runs disagree on how the lowest states rank."]}, "run_times": {"this_property": ["r²SCAN+rVV10 single point with electric field gradients (8 atoms, 240 k-points, spin-polarised): 3.9 min on 16 vCPUs (Intel Xeon)."]}}